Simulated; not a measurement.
{"series": "Core levels after adsorption of the disubstituted silanes, SiH2X2, on dried amorphous SiO₂, with strained, exposed Si and 1.4 free OH per nm²", "what_changes": "the group X", "about": "These values are gathered from the members' own records, and the series may have further members that aren't given here. A pair of members is compared in the methods that have both. The methods disagree on it if two put it in opposite orders, each by more than any stated margin, and it's otherwise too close to tell if one is within that margin. Signs are counted likewise. A percentage is null where the mean size is within the margin. Agreement between methods doesn't show that they're right.", "quantities": [{"quantity": "Si 2p3/2 binding energy from the clean face's vacuum level, in eV", "methods_and_checks": ["Plane-wave PAW DFT in VASP 6.6.1, as the difference of total energies with and without a core hole, corrected on a surface for the hole's periodic images. Each functional takes the same structure, which r²SCAN+rVV10 in our DFT code relaxed, mostly from a learned potential's proposal. Each element's binding energies are tied to one measured line, so the functionals' agreement on their size shows little, and it's their changes between members that test them. The runs have a frozen core, and on our test molecules r²SCAN's 2p shifts of Al, Si, P and S were on average 6 to 7% larger than all-electron PySCF's, by up to 0.6 eV, and some metals' were off by as large a share or more. A small shift whose initial- and final-state parts nearly cancel can be off by a larger one. A member with unlike atoms of an element gives the sort that its note names. Unless the quantity names an element, that atom can be of another element from one member to the next, as the one that binds comes first. Outside metals each face has its own zero, its vacuum level, so a change of binding energy between faces includes that of their potentials, and spectra wouldn't show it as it stands. Members can differ in their site and coverage, and their own records have the known errors."], "members": [{"member": "SiH2(NEt2)2", "note": "2p3/2 of Si in SiH2(NEt2)2, bonded to 2 H and 2 N; its sort is unchecked against measurements", "r²SCAN": 107.48, "HSE06": 107.56, "PBEsol": 107.36}, {"member": "SiH2(NHtBu)2", "note": "2p3/2 of Si in SiH2(NHtBu)2, bonded to 2 H and 2 N; its sort is unchecked against measurements", "r²SCAN": 107.81, "HSE06": 107.88, "PBEsol": 107.69}], "agreement": {"margin": 0.1, "all methods": {"on_each_member's_sign": {"agree": 2, "disagree": 0}, "on_each_pair's_order": {"agree": 1, "disagree": 0}}, "HSE06 against r²SCAN": {"on_each_member's_sign": {"agree": 2, "disagree": 0}, "on_each_pair's_order": {"agree": 1, "disagree": 0}, "mean_difference": 0.075, "mean_absolute_difference_as_percent_of_the_mean_size": 0.1, "mean_absolute_difference_in_changes_between_members_as_percent_of_their_mean_size": 3.0}, "PBEsol against r²SCAN": {"on_each_member's_sign": {"agree": 2, "disagree": 0}, "on_each_pair's_order": {"agree": 1, "disagree": 0}, "mean_difference": -0.12, "mean_absolute_difference_as_percent_of_the_mean_size": 0.1, "mean_absolute_difference_in_changes_between_members_as_percent_of_their_mean_size": 0.0}}}, {"quantity": "shift of the named atom's line from the free molecule's, in eV", "methods_and_checks": ["Plane-wave PAW DFT in VASP 6.6.1, as the difference of total energies with and without a core hole, corrected on a surface for the hole's periodic images. Each functional takes the same structure, which r²SCAN+rVV10 in our DFT code relaxed, mostly from a learned potential's proposal. Each element's binding energies are tied to one measured line, so the functionals' agreement on their size shows little, and it's their changes between members that test them. The runs have a frozen core, and on our test molecules r²SCAN's 2p shifts of Al, Si, P and S were on average 6 to 7% larger than all-electron PySCF's, by up to 0.6 eV, and some metals' were off by as large a share or more. A small shift whose initial- and final-state parts nearly cancel can be off by a larger one. A member with unlike atoms of an element gives the sort that its note names. Unless the quantity names an element, that atom can be of another element from one member to the next, as the one that binds comes first. Outside metals each face has its own zero, its vacuum level, so a change of binding energy between faces includes that of their potentials, and spectra wouldn't show it as it stands. Members can differ in their site and coverage, and their own records have the known errors."], "members": [{"member": "SiH2(NEt2)2", "note": "2p3/2 of Si in SiH2(NEt2)2, bonded to 2 H and 2 N; counted from free SiH2(NEt2)2's Si bonded to 2 H and 2 N; its sort is unchecked against measurements", "r²SCAN": 1.36, "HSE06": 1.4, "PBEsol": 1.3}, {"member": "SiH2(NHtBu)2", "note": "2p3/2 of Si in SiH2(NHtBu)2, bonded to 2 H and 2 N; counted from free SiH2(NHtBu)2's Si bonded to 2 H and 2 N; its sort is unchecked against measurements", "r²SCAN": 1.54, "HSE06": 1.57, "PBEsol": 1.48}], "agreement": {"margin": 0.1, "all methods": {"on_each_member's_sign": {"agree": 2, "disagree": 0}, "on_each_pair's_order": {"agree": 1, "disagree": 0}}, "HSE06 against r²SCAN": {"on_each_member's_sign": {"agree": 2, "disagree": 0}, "on_each_pair's_order": {"agree": 1, "disagree": 0}, "mean_difference": 0.035, "mean_absolute_difference_as_percent_of_the_mean_size": 2.4, "mean_absolute_difference_in_changes_between_members_as_percent_of_their_mean_size": 5.6}, "PBEsol against r²SCAN": {"on_each_member's_sign": {"agree": 2, "disagree": 0}, "on_each_pair's_order": {"agree": 1, "disagree": 0}, "mean_difference": -0.06, "mean_absolute_difference_as_percent_of_the_mean_size": 4.1, "mean_absolute_difference_in_changes_between_members_as_percent_of_their_mean_size": 0.0}}}, {"quantity": "N 1s binding energy from the clean face's vacuum level, in eV", "methods_and_checks": ["Plane-wave PAW DFT in VASP 6.6.1, as the difference of total energies with and without a core hole, corrected on a surface for the hole's periodic images. Each functional takes the same structure, which r²SCAN+rVV10 in our DFT code relaxed, mostly from a learned potential's proposal. Each element's binding energies are tied to one measured line, so the functionals' agreement on their size shows little, and it's their changes between members that test them. The runs have a frozen core, and on our test molecules r²SCAN's 2p shifts of Al, Si, P and S were on average 6 to 7% larger than all-electron PySCF's, by up to 0.6 eV, and some metals' were off by as large a share or more. A small shift whose initial- and final-state parts nearly cancel can be off by a larger one. A member with unlike atoms of an element gives the sort that its note names. Unless the quantity names an element, that atom can be of another element from one member to the next, as the one that binds comes first. Outside metals each face has its own zero, its vacuum level, so a change of binding energy between faces includes that of their potentials, and spectra wouldn't show it as it stands. Members can differ in their site and coverage, and their own records have the known errors."], "members": [{"member": "SiH2(NEt2)2", "note": "1s of N in SiH2(NEt2)2, bonded to 2 C and Si, and to Si of the surface; its sort is unchecked against measurements", "r²SCAN": 405.86, "HSE06": 405.97, "PBEsol": 405.93}, {"member": "SiH2(NHtBu)2", "note": "1s of N in SiH2(NHtBu)2, bonded to H, C and Si, and to Si of the surface; its sort is unchecked against measurements", "r²SCAN": 405.97, "HSE06": 406.06, "PBEsol": 405.98}], "agreement": {"margin": 0.1, "all methods": {"on_each_member's_sign": {"agree": 2, "disagree": 0}, "on_each_pair's_order": {"agree": 0, "disagree": 0, "too_close_to_tell": 1}}, "HSE06 against r²SCAN": {"on_each_member's_sign": {"agree": 2, "disagree": 0}, "on_each_pair's_order": {"agree": 0, "disagree": 0, "too_close_to_tell": 1}, "mean_difference": 0.1, "mean_absolute_difference_as_percent_of_the_mean_size": 0.0, "mean_absolute_difference_in_changes_between_members_as_percent_of_their_mean_size": 18.2}, "PBEsol against r²SCAN": {"on_each_member's_sign": {"agree": 2, "disagree": 0}, "on_each_pair's_order": {"agree": 0, "disagree": 0, "too_close_to_tell": 1}, "mean_difference": 0.04, "mean_absolute_difference_as_percent_of_the_mean_size": 0.0, "mean_absolute_difference_in_changes_between_members_as_percent_of_their_mean_size": 54.5}}}, {"quantity": "C 1s binding energy from the clean face's vacuum level, in eV", "methods_and_checks": ["Plane-wave PAW DFT in VASP 6.6.1, as the difference of total energies with and without a core hole, corrected on a surface for the hole's periodic images. Each functional takes the same structure, which r²SCAN+rVV10 in our DFT code relaxed, mostly from a learned potential's proposal. Each element's binding energies are tied to one measured line, so the functionals' agreement on their size shows little, and it's their changes between members that test them. The runs have a frozen core, and on our test molecules r²SCAN's 2p shifts of Al, Si, P and S were on average 6 to 7% larger than all-electron PySCF's, by up to 0.6 eV, and some metals' were off by as large a share or more. A small shift whose initial- and final-state parts nearly cancel can be off by a larger one. A member with unlike atoms of an element gives the sort that its note names. Unless the quantity names an element, that atom can be of another element from one member to the next, as the one that binds comes first. Outside metals each face has its own zero, its vacuum level, so a change of binding energy between faces includes that of their potentials, and spectra wouldn't show it as it stands. Members can differ in their site and coverage, and their own records have the known errors."], "members": [{"member": "SiH2(NEt2)2", "note": "1s of C in SiH2(NEt2)2, bonded to 2 H, N and C; its sort is unchecked against measurements", "r²SCAN": 292.09, "HSE06": 292.13, "PBEsol": 292.05}, {"member": "SiH2(NHtBu)2", "note": "1s of C in SiH2(NHtBu)2, bonded to N and 3 C; its sort is unchecked against measurements", "r²SCAN": 292.43, "HSE06": 292.51, "PBEsol": 292.47}], "agreement": {"margin": 0.1, "all methods": {"on_each_member's_sign": {"agree": 2, "disagree": 0}, "on_each_pair's_order": {"agree": 1, "disagree": 0}}, "HSE06 against r²SCAN": {"on_each_member's_sign": {"agree": 2, "disagree": 0}, "on_each_pair's_order": {"agree": 1, "disagree": 0}, "mean_difference": 0.06, "mean_absolute_difference_as_percent_of_the_mean_size": 0.0, "mean_absolute_difference_in_changes_between_members_as_percent_of_their_mean_size": 11.8}, "PBEsol against r²SCAN": {"on_each_member's_sign": {"agree": 2, "disagree": 0}, "on_each_pair's_order": {"agree": 1, "disagree": 0}, "mean_difference": 0.0, "mean_absolute_difference_as_percent_of_the_mean_size": 0.0, "mean_absolute_difference_in_changes_between_members_as_percent_of_their_mean_size": 23.5}}}, {"quantity": "shift from the substrate's own line, of a surface atom that the species has changed, in eV", "methods_and_checks": ["Plane-wave PAW DFT in VASP 6.6.1, as the difference of total energies with and without a core hole, corrected on a surface for the hole's periodic images. Each functional takes the same structure, which r²SCAN+rVV10 in our DFT code relaxed, mostly from a learned potential's proposal. Each element's binding energies are tied to one measured line, so the functionals' agreement on their size shows little, and it's their changes between members that test them. The runs have a frozen core, and on our test molecules r²SCAN's 2p shifts of Al, Si, P and S were on average 6 to 7% larger than all-electron PySCF's, by up to 0.6 eV, and some metals' were off by as large a share or more. A small shift whose initial- and final-state parts nearly cancel can be off by a larger one. A member with unlike atoms of an element gives the sort that its note names. Unless the quantity names an element, that atom can be of another element from one member to the next, as the one that binds comes first. Outside metals each face has its own zero, its vacuum level, so a change of binding energy between faces includes that of their potentials, and spectra wouldn't show it as it stands. Members can differ in their site and coverage, and their own records have the known errors."], "members": [{"member": "SiH2(NEt2)2", "note": "2p3/2 of surface Si bonded to 4 O, and to N of the species; its sort is unchecked against measurements", "r²SCAN": 0.21, "HSE06": 0.25, "PBEsol": 0.18}, {"member": "SiH2(NHtBu)2", "note": "2p3/2 of surface Si bonded to 4 O, and to N of the species; its sort is unchecked against measurements", "r²SCAN": 0.38, "HSE06": 0.42, "PBEsol": 0.35}], "agreement": {"margin": 0.1, "all methods": {"on_each_member's_sign": {"agree": 2, "disagree": 0}, "on_each_pair's_order": {"agree": 1, "disagree": 0}}, "HSE06 against r²SCAN": {"on_each_member's_sign": {"agree": 2, "disagree": 0}, "on_each_pair's_order": {"agree": 1, "disagree": 0}, "mean_difference": 0.04, "mean_absolute_difference_as_percent_of_the_mean_size": 13.6, "mean_absolute_difference_in_changes_between_members_as_percent_of_their_mean_size": 0.0}, "PBEsol against r²SCAN": {"on_each_member's_sign": {"agree": 2, "disagree": 0}, "on_each_pair's_order": {"agree": 1, "disagree": 0}, "mean_difference": -0.03, "mean_absolute_difference_as_percent_of_the_mean_size": 10.2, "mean_absolute_difference_in_changes_between_members_as_percent_of_their_mean_size": 0.0}}}]}